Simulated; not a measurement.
{"material": "amorphous Ti₅₆Ba₂₅Nb₁₄Ga₅ oxide", "family": "optical oxide films and glasses", "design": {"base": "Ti", "second": "Nb", "second_percent": 14, "third": "Ba", "third_percent": 25, "fourth": "Ga", "fourth_percent": 5}, "nominal_atomic_percent": {"Ba": 8.94, "Ga": 1.79, "Nb": 5.01, "O": 64.22, "Ti": 20.04}, "method": "One cell of this glass, which learned potentials quenched from the melt and DFT then relaxed. One cell's values scatter about the glass's. Springs kept the hot anions from pairing. So fast a quench leaves more disorder than a real glass has, and the composition may really crystallise or unmix. VASP then calculated the cells in r²SCAN+rVV10 at one k-point, without spin. A cell counts as relaxed if no force is over 0.15 eV/Å. A learned potential proposes how the ions follow a strain or a field, and directions in which it slides are pinned. That can leave one cell's modulus a fifth too high. The moduli are Voigt's averages, an upper bound. Neighbours are counted within 1.32 times the cation's usual distance to its three nearest anions, and their means are over the cations. The mean bond length averages each kind of bond's median. The formation energy is from the elements' crystals and molecules, whose runs had their own cutoff and k-meshes, with no correction. The electrons' responses are plain r²SCAN's. The spectrum is of independent electrons on a finer mesh, with the empty bands raised by HSE06's shift. Tauc's line is fitted where α is 30,000 to 200,000 per cm, and no gap is given where it ends well below the cells' lowest transitions. The index is at 633 nm, from ε∞ in a finite field, with that spectrum's dispersion.", "check_against_measurements": {"summary": "Against measurements on dense films and bulk glasses of oxides and oxynitrides, this method's mean error, and its root-mean-square error in a change, were: density 1% low and 5% (45 cases); Young's modulus 18% low and 21% (29 cases); index 1% high and 3% (34 cases); dielectric constant κ 3% low and 37% (76 cases); Tauc gap 13% low and 23% (31 cases, and 1 with no value). Over amorphous materials of all sorts, they were 1% high and 2% for 50 bond lengths, and 1% high and 13% for 53 coordination numbers. No formation energy or thermal conductivity was compared.", "properties": {"density": {"bar": "met", "least_change_taken_as_resolved": "12%"}, "Young's modulus": {"bar": "missed, with an error in a change of 21% (23% among films), against a bar of 11% and 64% for predicting no change", "least_change_taken_as_resolved": "26%"}, "refractive index": {"bar": "missed, with an error in a change of 4.1% among films, against a bar of 3.5% and 19% for predicting no change", "least_change_taken_as_resolved": "7%"}, "dielectric constant κ": {"bar": "missed, with an error in a change of 37% (45% among films), against a bar of 15% and 90% for predicting no change", "least_change_taken_as_resolved": "57%"}, "Tauc gap": {"bar": "missed, with an error in a change of 23%, against a bar of 9% and 39% for predicting no change", "least_change_taken_as_resolved": "26%"}, "mean bond length": {"bar": "missed, with an error in a change of 2.7% among films, against a bar of 2% and 22% for predicting no change", "least_change_taken_as_resolved": "4%"}, "mean coordination number": {"bar": "missed, with an error in a change of 13% (15% among films), against a bar of 10% and 69% for predicting no change", "least_change_taken_as_resolved": "17%"}}}, "atoms_in_the_cell": {"Ba": 9, "Ga": 1, "Nb": 5, "O": 63, "Ti": 20}, "density_g_per_cm3": 4.605, "youngs_modulus_gpa": 90.59, "mean_coordination": 6.4, "mean_bond_length_angstrom": 2.253, "formation_energy_ev_per_atom": -3.271, "bulk_modulus_gpa": 84.433, "shear_modulus_gpa": 34.284, "failures": [], "structure_from_the_learned_potential": {"cubic_cell_side_angstrom": 11.067, "positions_angstrom": {"Ba": [[9.78, 4.428, 10.34], [3.088, 6.736, 6.492], [9.684, 9.428, 1.703], [5.135, 8.295, 9.851], [4.446, 1.395, 2.503], [1.07, 0.151, 4.523], [3.203, 7.425, 2.824], [6.321, 4.195, 7.669], [10.275, 4.627, 5.913]], "Ga": [[8.555, 10.181, 9.023]], "Nb": [[7.128, 1.177, 10.753], [7.287, 6.73, 1.488], [8.088, 7.012, 7.472], [10.886, 5.926, 2.48], [4.813, 4.931, 0.244]], "O": [[5.457, 3.617, 1.449], [2.057, 1.023, 6.897], [5.004, 7.867, 4.941], [9.159, 6.583, 1.377], [10.142, 1.985, 8.921], [3.278, 3.317, 10.863], [7.481, 8.483, 5.779], [3.426, 10.358, 5.54], [5.349, 6.116, 1.981], [7.962, 6.035, 5.769], [10.7, 2.062, 0.496], [8.738, 5.44, 8.17], [2.533, 4.01, 5.965], [10.494, 4.314, 1.787], [0.862, 7.07, 1.46], [8.867, 0.12, 10.604], [1.099, 2.56, 3.225], [5.382, 1.713, 10.007], [3.387, 6.13, 0.436], [7.007, 8.053, 3.088], [8.213, 2.834, 6.224], [4.559, 4.876, 9.426], [4.276, 8.948, 7.364], [6.65, 0.214, 1.291], [6.625, 5.817, 10.965], [7.864, 2.695, 0.141], [7.439, 1.73, 8.512], [1.226, 5.013, 10.674], [7.359, 5.58, 3.209], [1.352, 8.132, 4.847], [10.536, 10.237, 8.988], [2.474, 6.321, 8.958], [1.433, 1.215, 9.568], [0.11, 7.524, 9.854], [3.195, 2.027, 4.631], [7.954, 0.461, 4.452], [10.737, 2.039, 6.541], [5.593, 10.243, 3.79], [7.183, 8.504, 0.727], [0.536, 10.478, 0.383], [0.784, 4.022, 8.299], [10.414, 7.438, 6.873], [2.209, 9.929, 2.491], [6.361, 6.892, 7.938], [3.691, 4.345, 3.223], [2.92, 2.837, 8.381], [9.873, 9.645, 4.904], [6.705, 10.476, 9.281], [10.28, 0.632, 2.736], [9.996, 6.847, 3.947], [8.79, 8.406, 8.646], [6.29, 10.719, 6.54], [2.561, 8.566, 10.796], [3.25, 0.545, 0.329], [5.083, 2.062, 6.906], [1.524, 9.104, 7.663], [4.62, 9.262, 1.377], [5.472, 5.453, 4.882], [1.099, 5.255, 3.796], [8.844, 10.914, 7.193], [9.262, 3.009, 3.662], [6.295, 2.922, 3.876], [4.016, 0.183, 8.579]], "Ti": [[6.728, 6.848, 4.626], [7.874, 2.288, 4.469], [0.891, 2.223, 8.038], [5.093, 9.599, 5.469], [5.828, 0.649, 8.039], [10.961, 8.568, 8.44], [2.412, 4.489, 9.402], [3.343, 2.313, 6.42], [10.724, 8.029, 5.15], [6.146, 9.58, 2.091], [2.299, 3.732, 4.098], [1.714, 6.882, 10.619], [2.973, 10.199, 7.365], [10.863, 0.716, 10.403], [9.101, 1.675, 7.421], [10.557, 2.311, 2.374], [5.653, 4.586, 3.214], [8.187, 10.166, 5.611], [3.446, 1.71, 9.981], [2.315, 10.083, 0.77]]}}, "structure_relaxed_by_dft": {"cubic_cell_side_angstrom": 11.044, "positions_angstrom": {"Ba": [[9.748, 4.398, 10.315], [3.176, 6.685, 6.466], [9.663, 9.402, 1.734], [5.114, 8.253, 9.823], [4.441, 1.393, 2.524], [1.067, 0.166, 4.512], [3.179, 7.399, 2.835], [6.309, 4.176, 7.694], [10.269, 4.622, 5.91]], "Ga": [[8.53, 10.157, 9.032]], "Nb": [[7.121, 1.191, 10.749], [7.257, 6.703, 1.444], [8.073, 6.99, 7.437], [10.843, 5.917, 2.475], [4.778, 4.905, 0.236]], "O": [[5.435, 3.594, 1.452], [2.056, 1.012, 6.89], [5.019, 7.858, 4.922], [9.131, 6.555, 1.361], [10.129, 1.97, 8.903], [3.286, 3.32, 10.842], [7.491, 8.465, 5.75], [3.439, 10.368, 5.534], [5.334, 6.094, 1.949], [7.976, 6.024, 5.72], [10.689, 2.069, 0.486], [8.705, 5.409, 8.14], [2.524, 4.006, 5.952], [10.471, 4.308, 1.766], [0.861, 7.04, 1.456], [8.842, 0.138, 10.61], [1.121, 2.537, 3.179], [5.376, 1.732, 9.953], [3.381, 6.139, 0.415], [6.993, 8.028, 3.052], [8.195, 2.851, 6.221], [4.517, 4.898, 9.384], [4.26, 8.922, 7.34], [6.611, 0.209, 1.287], [6.607, 5.776, 10.902], [7.848, 2.702, 0.205], [7.445, 1.719, 8.519], [1.223, 5.0, 10.663], [7.341, 5.552, 3.171], [1.376, 8.097, 4.868], [10.505, 10.209, 9.01], [2.434, 6.316, 8.916], [1.441, 1.211, 9.545], [0.088, 7.491, 9.828], [3.179, 2.027, 4.627], [7.959, 0.477, 4.458], [10.716, 2.032, 6.521], [5.594, 10.221, 3.777], [7.148, 8.48, 0.695], [0.547, 10.456, 0.401], [0.769, 4.013, 8.279], [10.368, 7.413, 6.866], [2.182, 9.886, 2.507], [6.325, 6.876, 7.857], [3.669, 4.364, 3.212], [2.916, 2.835, 8.36], [9.888, 9.652, 4.92], [6.677, 10.454, 9.276], [10.231, 0.643, 2.724], [9.964, 6.902, 3.91], [8.754, 8.384, 8.616], [6.294, 10.688, 6.538], [2.543, 8.549, 10.767], [3.246, 0.553, 0.342], [5.078, 2.043, 6.897], [1.501, 9.092, 7.651], [4.576, 9.246, 1.373], [5.466, 5.435, 4.868], [1.056, 5.231, 3.816], [8.843, 10.892, 7.196], [9.287, 3.038, 3.688], [6.303, 2.911, 3.864], [4.005, 0.167, 8.581]], "Ti": [[6.729, 6.833, 4.601], [7.888, 2.3, 4.471], [0.888, 2.209, 8.01], [5.095, 9.588, 5.466], [5.806, 0.639, 8.042], [10.923, 8.543, 8.422], [2.393, 4.486, 9.375], [3.338, 2.314, 6.41], [10.714, 8.023, 5.152], [6.114, 9.558, 2.074], [2.288, 3.728, 4.081], [1.703, 6.869, 10.586], [2.958, 10.175, 7.348], [10.855, 0.708, 10.387], [9.073, 1.68, 7.414], [10.541, 2.319, 2.356], [5.661, 4.568, 3.2], [8.182, 10.156, 5.616], [3.449, 1.699, 9.961], [2.322, 10.055, 0.785]]}}, "run_times": ["melt and quench on the learned potential PET-MAD-S 1.6 (with VASP's single points, to correct its pressure), 6 runs (98 to 103 atoms): 7,262 to 10,063 s each on 4 vCPUs (AMD EPYC, Intel Xeon).", "r²SCAN+rVV10 relaxation in VASP, 6 runs (98 to 103 atoms): 616 to 18,649 s each on 16 vCPUs (AMD EPYC, Intel Xeon).", "r²SCAN response to a field in VASP, 3 runs (98 to 103 atoms): 1,390 to 5,166 s each on 16 vCPUs (AMD EPYC, Intel Xeon).", "r²SCAN+rVV10 force constants in VASP, 3 runs (98 to 103 atoms): 1,656 to 2,488 s each on 16 vCPUs (AMD EPYC).", "r²SCAN+rVV10 elastic constants in VASP, 5 runs (98 to 103 atoms): 2,568 to 5,555 s each on 16 vCPUs (AMD EPYC).", "HSE06 levels in VASP, 3 runs (98 to 103 atoms): 284 to 473 s each on 16 vCPUs (AMD EPYC, Intel Xeon).", "r²SCAN optical spectrum in VASP, 3 runs (98 to 103 atoms): 991 to 1,329 s each on 16 vCPUs (AMD EPYC)."]}